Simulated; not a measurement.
{"formula": "CeAl3", "space_group": "P6_3/mmc", "property": "magnetic ground state among collinear orders", "method": {"name": "r²SCAN", "program": "dft", "known_error": "On compounds of Ce, Yb and the actinides in our tests, it told rightly whether a magnet has a net moment or is an antiferromagnet in 29 of 41, and gave moments to 30 of 43 that have no magnetic order."}, "notes": ["The moments are spins alone, and a site's is that within a sphere whose radius is about 0.4 of its atom's shortest bond.", "r²SCAN leaves the 4f electron of trivalent Ce at the Fermi level, which can make an insulator a metal. A partly filled 4f shell has several states in r²SCAN, and a calculation can end in one that is up to 0.1 eV per atom above the lowest.", "r²SCAN can give a metal moments that are too large, or that the real one lacks, and can choose the wrong order.", "The moment on Ce is the spin alone, without the orbital moment, which opposes the spin and is usually larger."], "caution": "Some of these results are doubtful; see the notes after them.", "structure": {"cell": {"a": 6.541, "c": 4.581}, "sites": [["Ce", "2c", "1/3", "2/3", 0.25], ["Al", "6h", 0.8598, 0.7196, 0.25]], "relaxed_in": "r²SCAN", "starting_structure": "a calculated one from the Materials Project"}, "values": {"magnetic_order": "antiferromagnetic", "kind_of_order_is_decided_in_this_method": false, "net_moment_μB_per_formula_unit": 0.0, "site_moments_μB": {"Ce": [0.87, -0.87]}, "list_of_orders_from_another_structure_or_filling": [{"order": "spins opposed in 1/3 of the Ce–Ce pairs at 4.40 Å and 2/3 at 6.50 Å", "energy_meV_per_magnetic_atom": -39}, {"order": "spins opposed in 2/3 of the Ce–Ce pairs at 4.40 Å and 2/3 at 6.50 Å", "energy_meV_per_magnetic_atom": -5.8}, {"order": "the ground state's order (spins opposed in all of the Ce–Ce pairs at 4.40 Å and none at 6.50 Å)", "energy_meV_per_magnetic_atom": -4.7}, {"order": "spins opposed in half of the Ce–Ce pairs at 4.40 Å and 2/3 at 6.50 Å", "energy_meV_per_magnetic_atom": -4.3}, {"order": "parallel spins", "energy_meV_per_magnetic_atom": 0}]}, "ground_state": {"method": "r²SCAN", "program": "dft", "energy_above_hull_meV_per_atom": 0}, "notes_on_the_results": {"notes": ["By their coarse meshes of k-points, the list's energies can be several meV off.", "Learned potentials relaxed some other structures of this formula and put them higher, and DFT didn't calculate them, so one may still be lower.", "The magnetic order is undecided, since the lowest states are too close to rank with confidence. One of them has a net moment of 0.9 μB per formula unit, and the values are for another. Spins are opposed in all of the Ce–Ce pairs at 4.42 Å and in none at 4.58 Å. The spins form alternating (001) layers, 2.3 Å apart.", "This is the lowest state found from seven collinear starts. The list's distances and energies, per Ce, are from rougher runs with fewer k-points, on the structure to which parallel spins first relaxed. With the two compared states relaxed and with the full k-points, this state lies 3.8 meV per Ce below parallel spins. The order that is lowest in the list ends 7.3 meV per Ce above this one. The list leaves out further states, from +0.6 up.", "Parallel spins gain 47 meV per Ce by a distortion that changes the crystal's symmetry, to which an opposed order led, and the comparison allows for that. Much of that gain may come from another filling of the f orbitals, and not from the atoms' moves.", "A distortion to a lower symmetry strains the crystal by up to 0.4% and shifts atoms by up to 0.02 Å, which is averaged out in the structure that is given.", "The list is from before parallel spins gained 47 meV per Ce, so its differences hold much of that gain, and aren't couplings of the spins."]}}